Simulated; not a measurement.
{"material": "amorphous Al₆₁Mg₁₇Ge₁₄Si₈ oxide", "nominal_atomic_percent": {"Al": 24.16, "Ge": 5.54, "Mg": 6.73, "O": 60.4, "Si": 3.17}, "how_its_cells_were_made": "The learned potential PET-MAD-S 1.6 cooled 6 melts of about 99 atoms (starting temperature 3000 to 3400 K) at 65 to 74 K/ps, with its pressure corrected to DFT's, to 45% of their starting temperature, and then to 300 K in a few ps. VASP, in r²SCAN+rVV10 without spin, then relaxed each glass's atoms and volume at 0 K. Springs kept the hot anions from pairing. So fast a quench leaves more disorder than a real glass has, and the composition may really crystallise or unmix.", "cell": "Number 5 of 6. One cell's values scatter about the glass's.", "atoms_in_the_cell": {"Al": 24, "Ge": 6, "Mg": 6, "O": 60, "Si": 3}, "structure": {"method": "A learned potential's quench, last relaxed in r²SCAN+rVV10 by our DFT code.", "cubic_cell_side_angstrom": 10.384, "positions_angstrom": {"Al": [[6.2, 5.18, 2.78], [8.99, 1.22, 8.15], [1.94, 3.97, 8.89], [6.1, 2.33, 1.65], [9.75, 5.6, 1.51], [8.24, 7.62, 3.13], [0.6, 5.48, 4.23], [3.6, 3.54, 3.35], [9.7, 3.61, 9.81], [3.58, 0.86, 1.59], [0.85, 10.07, 2.0], [9.47, 10.17, 4.92], [6.95, 4.52, 0.08], [7.0, 9.98, 2.77], [3.35, 6.18, 4.07], [8.81, 0.95, 0.58], [6.02, 7.56, 0.75], [9.77, 4.4, 6.96], [10.24, 7.49, 7.21], [4.98, 2.18, 6.09], [2.17, 3.61, 5.81], [1.0, 2.7, 1.57], [1.3, 8.64, 4.81], [3.74, 9.63, 6.75]], "Ge": [[7.91, 8.69, 8.68], [8.06, 5.75, 5.25], [5.96, 4.8, 7.67], [8.21, 2.27, 5.61], [3.15, 6.38, 7.32], [4.35, 9.28, 4.08]], "Mg": [[8.86, 3.14, 3.07], [5.58, 7.42, 6.78], [3.65, 9.31, 9.46], [6.61, 10.19, 6.13], [10.35, 8.04, 0.3], [4.64, 2.09, 9.15]], "O": [[2.84, 9.49, 5.16], [8.71, 4.62, 0.5], [1.84, 1.17, 1.8], [9.84, 9.92, 0.94], [8.7, 2.21, 9.66], [8.53, 0.51, 6.46], [2.39, 3.86, 1.9], [5.58, 0.07, 3.62], [0.3, 1.02, 8.43], [2.89, 6.39, 1.92], [9.39, 6.59, 4.33], [2.62, 4.59, 7.28], [2.68, 2.34, 8.72], [7.25, 4.86, 8.79], [5.91, 3.07, 0.07], [6.98, 3.62, 2.48], [10.29, 4.57, 2.82], [0.79, 5.96, 0.59], [8.1, 10.37, 9.18], [1.51, 7.03, 7.46], [4.63, 4.97, 3.41], [9.57, 8.0, 8.78], [5.32, 3.2, 7.5], [0.46, 4.36, 5.62], [4.32, 8.1, 0.59], [7.25, 8.53, 7.09], [1.62, 2.02, 6.4], [8.19, 9.3, 3.95], [0.48, 9.77, 3.7], [8.8, 2.88, 7.16], [10.34, 8.82, 5.97], [1.62, 7.01, 4.22], [2.95, 5.01, 9.91], [3.95, 8.2, 7.81], [7.08, 6.34, 3.77], [4.22, 0.58, 0.01], [6.53, 5.67, 6.21], [6.54, 1.86, 5.37], [7.26, 0.93, 1.62], [8.28, 4.01, 4.89], [4.44, 2.22, 2.35], [3.74, 2.8, 5.03], [9.18, 1.56, 4.32], [0.93, 3.31, 10.37], [0.18, 4.38, 8.46], [1.73, 8.63, 1.22], [3.87, 6.53, 5.73], [5.18, 8.93, 5.6], [4.13, 7.68, 3.29], [2.34, 4.64, 4.26], [9.19, 7.21, 1.72], [2.53, 10.24, 7.92], [9.12, 6.06, 6.78], [3.42, 9.71, 2.5], [9.74, 2.1, 1.69], [4.84, 0.66, 6.99], [4.77, 5.97, 8.15], [6.83, 8.39, 2.07], [6.79, 7.86, 9.66], [6.21, 5.82, 1.11]], "Si": [[3.22, 8.06, 1.82], [2.25, 5.26, 0.93], [1.75, 1.29, 7.84]]}}, "density": {"method": "The volume that VASP's r²SCAN+rVV10 gave after the learned potential's quench.", "known_error": "It was 4% from the measured density (root mean square) in 45 oxide glasses and dense films.", "g_per_cm3": 3.37}, "thermal_conductivity": {"method": "Calculated by the harmonic theory of Allen and Feldman, in r²SCAN+rVV10 without spin, by our plane-wave PAW DFT code. That relaxed the cell's atoms again at its volume, to 0.003 eV/Å, and found its force constants by perturbation theory, at 500 eV and Γ. They were interpolated to 4×4×4 wavevectors, with the long-ranged forces of the Born charges. A mode's diffusivity sums its couplings to the others by the heat flux, and we gave that sum's delta function a Gaussian's standard deviation of 1.5 meV, which is four spacings of the lower half of the modes. The modes have Bose–Einstein statistics, and the structure is frozen at every temperature. Anharmonicity, the long free paths of sound waves, any electrons' heat and a film's interfaces are left out.", "known_error": "It usually reads low, and it failed its check on films. For about 55 bulk oxide glasses at room temperature, it gave a median 0.8 of the measured value, and 0.65 to 1.1 for eight in ten. About a quarter of those were measured as diffusivities, which we multiplied by our own heat capacities. For 19 oxide and nitride films the median was 0.8 too, but that range was 0.5 to 1.6, and it predicted the changes between one laboratory's films no better than assuming none. In–Zn and In–Ga–Zn oxides read 0.45 to 0.75, and no oxide of Hf or Zr could be checked. Other temperatures are nearly unchecked, and the cold values can be much lower still, as Si₃N₄'s was at 100 K.", "at_300_k_w_per_m_k": 1.26, "along_x_y_and_z_at_300_k_w_per_m_k": [1.23, 1.32, 1.24], "by_temperature_w_per_m_k": {"100 K": 0.519, "150 K": 0.795, "200 K": 1.0, "250 K": 1.15, "300 K": 1.26, "400 K": 1.4, "500 K": 1.48, "600 K": 1.53}}, "dielectric_response": {"method": "Perturbation theory in r²SCAN+rVV10 by our DFT code, on a shifted 2×2×2 mesh, with the ions' part from the harmonic modes at Γ. One soft mode can dominate that part in a cell.", "known_error": "These weren't themselves checked against measurements. In 356 oxide cells both constants were a median 2% above those of a method in VASP, whose static constant erred by about 25% against measured oxides. That one was 1.6 to 1.8 times too high for five of nine films with much La or Zr, and only 0.4 to 0.6 of the four highest measured constants, those of Nb₂O₅, SrTa₂O₆, LaLuO₃ and a bismuth borate.", "electronic_dielectric_constant": 2.82, "static_dielectric_constant": 8.27, "mean_born_charges_e": {"Al": 2.75, "Ge": 3.34, "Mg": 2.08, "O": -1.8, "Si": 3.24}}, "run_times": ["r²SCAN+rVV10 relaxation, perturbation theory with a field and Allen–Feldman sums in our DFT code (99 atoms): 392 s on 16 vCPUs (AMD EPYC)."]}